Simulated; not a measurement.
{"formula": "HfS2", "space_group": "P-3m1", "property": "point defect", "of": {"defect": "Dy on Hf's site"}, "method": {"name": "HSE06 supercell at one k-point, with the atoms held where r²SCAN+rVV10 left them after a search in PBEsol, and corrected for its size, with the 4f electrons of Dy held in the core, as many as Dy³⁺ has", "program": "VASP 6.6.1, with our DFT code for the band gap and the permittivities, and pydefect 0.10.1 for the correction", "known_error": "This sort of defect wasn't checked systematically, but donors' levels deeper than 0.1 eV were 0.3 eV from measured ones on average, and anion vacancies' 0.5 eV; any level at which the 4f shell of Dy gains or loses an electron is missing, and so is any charge that needs one."}, "notes": ["Charges from +1 to −1 were calculated, in a supercell of 54 atoms whose images lie 10.9 Å apart. There, at one mean-value k-point, away from Γ, VASP relaxed seven defect structures with PBEsol, and then, with r²SCAN+rVV10, the best at each charge that the defect held. A relaxation stops, often at its first step in the second functional, once it is predicted to gain under 4 meV more in the first or 8 meV in the second, and that gain is counted. One that runs out of steps may have up to 50 meV left. The size correction (after Kumagai and Oba) uses a static permittivity of 5 to 36 by axis.", "The 4f electrons of Dy are held in the core, so any band edge, level or trapping that they would bring is left out.", "Only the nearest neighbours are listed, so longer bonds may be left out.", "A shallow level's depth isn't the hybrid's own, since the model takes its mass and permittivity from the study in r²SCAN.", "The remaining notes are on the crystal's structure and ground state.", "A crystal with this formula and space group has been made, but this one began from another, predicted structure, and needn't have the same arrangement of atoms.", "The gap in r²SCAN+rVV10 is typically 20 to 30% too narrow, by our tests."], "caution": "Some of these results are doubtful; see the notes after them.", "values": {"host_band_gap_eV": 1.86, "stable_charges": [0, -1], "transition_levels": [{"charges": "0/-1", "above_valence_band_eV": 0.03, "below_conduction_band_eV": 1.83, "kind": "shallow acceptor"}]}, "structure": {"cell": {"a": 3.63, "c": 5.88}, "sites": [["Hf", "1a", 0, 0, 0], ["S", "2d", "1/3", "2/3", 0.2446]], "relaxed_in": "r²SCAN+rVV10", "starting_structure": "a guess, made by putting other elements into another crystal's structure, and relaxing or resizing it with learned potentials"}, "ground_state": {"method": "r²SCAN+rVV10", "program": "our DFT code", "energy_above_hull_meV_per_atom": 0, "magnetic_order": "none"}, "notes_on_the_results": {"notes": ["VASP then ran HSE06 on two of the defect's structures and on the perfect cell, with the atoms held. Those are the states that were stable in r²SCAN or might become so, and the hybrid hasn't tested any other charge. The valence-band top is the perfect cell's highest level, moved by r²SCAN's step from its k-point to the true top, and the gap of 1.9 eV is HSE06's by our DFT code. These values leave out spin–orbit coupling, which hardly changes the ground state's gap.", "As the Fermi level rises through the gap, the defect's charge goes from 0 to −1. (0/−1) is shallow: no deeper state of its hole was found, and a hydrogen-like model with a calculated band mass of 0.79 free-electron masses binds it by roughly 0.03 eV. No positive state was found to be stable in the gap.", "Counting from the valence-band top, the study from r²SCAN+rVV10's energies, in the same gap, has (0/−1) shallow, about 0.03 eV from the valence-band top by a hydrogen-like model.", "At a charge of −1, it has 6 S at 2.67 Å, where Hf had 6 S at 2.54 Å.", "In HSE06 some of the charge is in a band at a charge of 0, so that state is left out.", "These further numbers aren't settled. A state at a charge of 0 isn't counted, since some of the charge is in a band. If it is counted, then by HSE06's own states, at 0 and −1, (0/−1) lies 0.03 eV above the valence-band top. The energy of so spread a hole depends on the cell. At its one k-point, the perfect crystal's highest filled level lies 0.20 eV below the valence-band top, and the hole gains up to 0.11 eV by exchange with itself.", "The remaining notes are on the crystal's structure and ground state.", "The crystal's relaxation began in space group P-3m1 with 9 atoms in the primitive cell, and ended within 0.03 Å of a smaller cell in that group.", "Only estimates put some other structures of this formula higher, so one may still be lower. They rest on stored DFT results in our DFT code's r²SCAN, shifted by a fit to the scale of our DFT code's r²SCAN+rVV10. Only the shift depends on structures that a learned potential relaxed."]}, "run_times": {"this_property": ["Our DFT code, r²SCAN single point, 2 runs (3 atoms): 4 s (196 k-points) and 5 s (700 k-points) on 4 vCPUs (AMD EPYC).", "Our DFT code, r²SCAN single point with band energies, 3 runs (3 atoms): from 6 s (196 k-points, bands at 119 k-points) to 6 s (320 k-points, bands at 4 k-points) on 4 vCPUs (AMD EPYC), summing to 18 s.", "Our DFT code, HSE06 single point with band energies (3 atoms, 288 k-points, bands at 4 k-points): 49 s on 16 vCPUs (Intel Xeon).", "Our DFT code, r²SCAN DFPT Γ-point phonons, permittivity and Born charges with their ground state (3 atoms, 288 k-points, further k-points of its own for the field's response): 27 s on 4 vCPUs (AMD EPYC).", "pydefect, finite-size charge corrections, 9 runs: 2 to 4 s each on 4 vCPUs, summing to 26 s.", "Its runs, timed or not, include those on the perfect crystal, and the semilocal search for the defect's structures."]}}